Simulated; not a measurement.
{"formula": "Mn2CuSn2", "space_group": "Pmma", "property": "altermagnetism and spin splitting", "method": {"name": "r²SCAN", "program": "dft", "known_error": "Its classing of a given order agreed with a second analysis for all 137 antiferromagnets in our tests, so it is as sure as the calculated order and structure."}, "notes": ["The values leave out spin–orbit coupling.", "The remaining notes are on the crystal's structure and ground state.", "r²SCAN puts grey tin, the reference for Sn, about 0.1 eV per atom too far below white tin, the metal (against the real difference in Mehl et al., arXiv:2010.07168). So a metal's formation energy can be about 0.1 eV too high for each Sn atom, as our fit to measured intermetallics also finds, with a wide scatter. That changes its energy above the hull only where elemental Sn is a competing phase.", "r²SCAN can give a metal moments that are too large, or that the real one lacks, and can choose the wrong order.", "r²SCAN's large moments on Mn made several metals' volumes over 5% too large in our tests."], "caution": "The crystal's structure or ground state is in some doubt; see the notes after the results.", "values": {"is_altermagnet": false, "largest_spin_moment_within_a_sphere_μB": 3.52, "best_other_order_less_best_altermagnet_meV_per_magnetic_atom": -35}, "structure": {"cell": {"a": 5.396, "b": 4.318, "c": 7.601}, "sites": [["Mn", "2a", 0, 0, 0], ["Mn", "2e", 0.25, 0, 0.351], ["Cu", "2d", 0, 0.5, 0.5], ["Sn", "2e", 0.25, 0, 0.6951], ["Sn", "2f", 0.25, 0.5, 0.1302]], "relaxed_in": "r²SCAN", "starting_structure": "a calculated one from the Open Quantum Materials Database"}, "ground_state": {"method": "r²SCAN", "program": "dft", "energy_above_hull_meV_per_atom": 76, "magnetic_order": "antiferromagnetic", "kind_of_order_is_decided_in_this_method": false}, "notes_on_the_results": {"notes": ["In the calculated order, spins are parallel out to 2.99 Å, and opposed in all of the Mn2–Mn2 pairs at 3.52 Å and in none of the Mn1–Mn1 pairs at 4.32 Å. An element's sites are numbered as they come in the structure. The real crystal's pattern can be another.", "It isn't an altermagnet, since a translation takes one spin's atoms to the other's, which makes the two spins' bands the same at every k-point. Of the orders that were searched, the best altermagnet lies 35 meV per Mn higher. That compares the best order of each sort on the structure and k-points of the search's rougher runs, and so leaves out what each gains by relaxing.", "The remaining notes are on the crystal's structure and ground state.", "The magnetic order is undecided, since the lowest states are too close to rank with confidence."]}}